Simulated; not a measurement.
{"formula": "Mg14MnCrO16", "space_group": "Pmmm", "property": "infrared spectrum", "method": {"name": "r²SCAN+U (U = 1.7 eV on Mn and 1 eV on Cr), from the harmonic vibrations at Γ and the Born charges, with those charges from Berry phases, and with the electronic permittivity in HSE06", "program": "dft", "known_error": "In our tests of r²SCAN on 200 measured infrared and Raman lines of 41 crystals, half of the frequencies were within 1.6% and nine in ten within 7%, soft ones worst, but no intensity was compared with a measurement; none of those tests was on a magnet."}, "notes": ["In our tests HSE06's electronic permittivity was 5% below the measured one in MnO, and 7 to 25% below PBEsol+U's in four oxides.", "By symmetry, the optical modes are 12Ag + 6B1g + 6B2g + 12B3g, seen in Raman spectra alone; 19B1u + 19B2u + 17B3u, seen in infrared spectra alone; and 2Au, seen in neither.", "Only a few kinds of bond are examined in naming a mode's motion, so it may also stretch others.", "The lines are at their harmonic, transverse frequencies. Stability away from Γ wasn't calculated. Intensities are areas, averaged over directions and for a mole of the formula as it's written. A relative one has the largest as 100, and is null where symmetry forbids the line. Brackets give the direction of the field that is absorbed. Only the main shares of the kinetic energy are given.", "The remaining notes are on the crystal's structure and ground state.", "In our tests on oxides, the gap in r²SCAN with a U missed measured ones by 0.5 eV on average, and was about as often too wide as too narrow.", "r²SCAN+U can choose the wrong magnetic order, or give one to a crystal that really has none."], "caution": "Some of these results are doubtful; see the notes after them.", "structure": {"cell": {"a": 4.22, "b": 8.42, "c": 8.57}, "sites": [["Mg", "1a", 0, 0, 0], ["Mg", "1e", 0, 0.5, 0], ["Mg", "2o", 0.5, 0.2501, 0], ["Mg", "2p", 0.5, 0.2518, 0.5], ["Mg", "2s", 0.5, 0, 0.2474], ["Mg", "2t", 0.5, 0.5, 0.2461], ["Mg", "4u", 0, 0.252, 0.2464], ["Mn", "1c", 0, 0, 0.5], ["Cr", "1g", 0, 0.5, 0.5], ["O", "1b", 0.5, 0, 0], ["O", "1d", 0.5, 0, 0.5], ["O", "1f", 0.5, 0.5, 0], ["O", "1h", 0.5, 0.5, 0.5], ["O", "2m", 0, 0.2478, 0], ["O", "2n", 0, 0.257, 0.5], ["O", "2q", 0, 0, 0.2438], ["O", "2r", 0, 0.5, 0.2346], ["O", "4v", 0.5, 0.2498, 0.2512]], "relaxed_in": "r²SCAN+U (U = 1.7 eV on Mn and 1 eV on Cr)", "starting_structure": "a calculated one from the Materials Project"}, "values": {"infrared_active_lines": 55, "strongest_line_cm-1": 385, "its_intensity_km_per_mol": 5196, "total_intensity_km_per_mol": 19477, "highest_polar_longitudinal_frequency_cm-1": 712, "lines": [{"frequency_cm-1": 172, "symmetry": "B3u (∥ a)", "relative_intensity": 0, "raman_active": false, "kinetic_energy": "Mn 30%, Mg 29%, O 22%"}, {"frequency_cm-1": 173, "symmetry": "B2u (∥ b)", "relative_intensity": 0, "raman_active": false, "kinetic_energy": "Mn 35%, Mg 27%, O 20%"}, {"frequency_cm-1": 175, "symmetry": "B1u (∥ c)", "relative_intensity": 0, "raman_active": false, "kinetic_energy": "Mn 52%, Cr 20%, Mg 18%"}, {"frequency_cm-1": 184, "symmetry": "B3u (∥ a)", "relative_intensity": 0, "raman_active": false, "kinetic_energy": "Cr 37%, Mn 31%, O 17%"}, {"frequency_cm-1": 208, "symmetry": "B3g", "relative_intensity": null, "raman_active": true, "kinetic_energy": "Mg 72%, O 28%"}, {"frequency_cm-1": 209, "symmetry": "B2g", "relative_intensity": null, "raman_active": true, "kinetic_energy": "Mg 71%, O 29%"}, {"frequency_cm-1": 212, "symmetry": "B3g", "relative_intensity": null, "raman_active": true, "kinetic_energy": "Mg 73%, O 27%"}, {"frequency_cm-1": 218, "symmetry": "B1g", "relative_intensity": null, "raman_active": true, "kinetic_energy": "Mg 72%, O 28%"}, {"frequency_cm-1": 225, "symmetry": "B1u (∥ c)", "relative_intensity": 0, "raman_active": false, "kinetic_energy": "Cr 45%, Mn 25%, Mg 21%"}, {"frequency_cm-1": 227, "symmetry": "B2u (∥ b)", "relative_intensity": 0, "raman_active": false, "kinetic_energy": "Mg 44%, Mn 29%, Cr 20%"}, {"frequency_cm-1": 241, "symmetry": "B1u (∥ c)", "relative_intensity": 0, "raman_active": false, "kinetic_energy": "Mg 67%, O 19%"}, {"frequency_cm-1": 244, "symmetry": "B3g", "relative_intensity": null, "raman_active": true, "kinetic_energy": "Mg 86%"}, {"frequency_cm-1": 253, "symmetry": "Ag", "relative_intensity": null, "raman_active": true, "kinetic_energy": "Mg 97%"}, {"frequency_cm-1": 259, "symmetry": "B3u (∥ a)", "relative_intensity": 0, "raman_active": false, "kinetic_energy": "Mg 61%, O 21%"}, {"frequency_cm-1": 268, "symmetry": "B3u (∥ a)", "relative_intensity": 0, "raman_active": false, "kinetic_energy": "Mg 71%, O 18%"}, {"frequency_cm-1": 269, "symmetry": "B2u (∥ b)", "relative_intensity": 0, "raman_active": false, "kinetic_energy": "Mg 68%, O 21%"}, {"frequency_cm-1": 280, "symmetry": "B1u (∥ c)", "relative_intensity": 0, "raman_active": false, "kinetic_energy": "Mg 91%"}, {"frequency_cm-1": 285, "symmetry": "B2u (∥ b)", "relative_intensity": 0, "raman_active": false, "kinetic_energy": "Mg 74%, O 19%"}, {"frequency_cm-1": 287, "symmetry": "B1u (∥ c)", "relative_intensity": 3, "raman_active": false, "kinetic_energy": "Mg 64%, O 35%"}, {"frequency_cm-1": 289, "symmetry": "B3u (∥ a)", "relative_intensity": 0, "raman_active": false, "kinetic_energy": "Mg 81%, O 15%"}, {"frequency_cm-1": 294, "symmetry": "B2u (∥ b)", "relative_intensity": 0, "raman_active": false, "kinetic_energy": "Mg 53%, O 17%, Cr 17%"}, {"frequency_cm-1": 299, "symmetry": "Ag", "relative_intensity": null, "raman_active": true, "kinetic_energy": "Mg 71%, O 29%"}, {"frequency_cm-1": 311, "symmetry": "B1u (∥ c)", "relative_intensity": 24, "raman_active": false, "kinetic_energy": "Mg 75%, O 19%"}, {"frequency_cm-1": 313, "symmetry": "B2g", "relative_intensity": null, "raman_active": true, "kinetic_energy": "Mg 89%"}, {"frequency_cm-1": 315, "symmetry": "B1g", "relative_intensity": null, "raman_active": true, "kinetic_energy": "Mg 88%"}, {"frequency_cm-1": 318, "symmetry": "Ag", "relative_intensity": null, "raman_active": true, "kinetic_energy": "Mg 100%"}, {"frequency_cm-1": 321, "symmetry": "Au", "relative_intensity": null, "raman_active": false, "kinetic_energy": "Mg 91%"}, {"frequency_cm-1": 324, "symmetry": "B1u (∥ c)", "relative_intensity": 0, "raman_active": false, "kinetic_energy": "O 95%", "motion": "stretches Mg–O"}, {"frequency_cm-1": 328, "symmetry": "B2u (∥ b)", "relative_intensity": 3, "raman_active": false, "kinetic_energy": "Mg 69%, O 30%"}, {"frequency_cm-1": 328, "symmetry": "Ag", "relative_intensity": null, "raman_active": true, "kinetic_energy": "Mg 71%, O 29%"}, {"frequency_cm-1": 329, "symmetry": "B3g", "relative_intensity": null, "raman_active": true, "kinetic_energy": "O 69%, Mg 31%", "motion": "stretches Mg–O"}, {"frequency_cm-1": 334, "symmetry": "B1u (∥ c)", "relative_intensity": 2, "raman_active": false, "kinetic_energy": "Mg 86%"}, {"frequency_cm-1": 342, "symmetry": "Ag", "relative_intensity": null, "raman_active": true, "kinetic_energy": "Mg 99%"}, {"frequency_cm-1": 348, "symmetry": "B2u (∥ b)", "relative_intensity": 2, "raman_active": false, "kinetic_energy": "O 68%, Mg 32%"}, {"frequency_cm-1": 349, "symmetry": "B3u (∥ a)", "relative_intensity": 1, "raman_active": false, "kinetic_energy": "Mg 86%"}, {"frequency_cm-1": 351, "symmetry": "B3g", "relative_intensity": null, "raman_active": true, "kinetic_energy": "Mg 83%, O 17%", "motion": "stretches Mg–O"}, {"frequency_cm-1": 353, "symmetry": "B2u (∥ b)", "relative_intensity": 2, "raman_active": false, "kinetic_energy": "Mg 78%"}, {"frequency_cm-1": 354, "symmetry": "B1u (∥ c)", "relative_intensity": 75, "raman_active": false, "kinetic_energy": "O 50%, Mg 50%", "motion": "stretches Mg–O"}, {"frequency_cm-1": 358, "symmetry": "B3u (∥ a)", "relative_intensity": 0, "raman_active": false, "kinetic_energy": "Mg 96%"}, {"frequency_cm-1": 365, "symmetry": "B1u (∥ c)", "relative_intensity": 3, "raman_active": false, "kinetic_energy": "O 95%", "motion": "stretches Mg–O"}, {"frequency_cm-1": 366, "symmetry": "B3g", "relative_intensity": null, "raman_active": true, "kinetic_energy": "O 54%, Mg 46%", "motion": "stretches Mg–O"}, {"frequency_cm-1": 371, "symmetry": "B1g", "relative_intensity": null, "raman_active": true, "kinetic_energy": "Mg 99%"}, {"frequency_cm-1": 372, "symmetry": "B2g", "relative_intensity": null, "raman_active": true, "kinetic_energy": "Mg 99%"}, {"frequency_cm-1": 377, "symmetry": "B3g", "relative_intensity": null, "raman_active": true, "kinetic_energy": "Mg 83%, O 17%"}, {"frequency_cm-1": 383, "symmetry": "B2u (∥ b)", "relative_intensity": 8, "raman_active": false, "kinetic_energy": "Mg 66%, O 30%"}, {"frequency_cm-1": 385, "symmetry": "B3u (∥ a)", "relative_intensity": 100, "raman_active": false, "kinetic_energy": "O 59%, Mg 40%", "motion": "stretches Mg–O"}, {"frequency_cm-1": 389, "symmetry": "B1u (∥ c)", "relative_intensity": 0, "raman_active": false, "kinetic_energy": "Mg 75%, O 24%", "motion": "stretches Mg–O"}, {"frequency_cm-1": 391, "symmetry": "B1u (∥ c)", "relative_intensity": 1, "raman_active": false, "kinetic_energy": "Mg 51%, O 46%", "motion": "stretches Mg–O"}, {"frequency_cm-1": 395, "symmetry": "Ag", "relative_intensity": null, "raman_active": true, "kinetic_energy": "O 81%, Mg 19%"}, {"frequency_cm-1": 398, "symmetry": "B2u (∥ b)", "relative_intensity": 95, "raman_active": false, "kinetic_energy": "O 56%, Mg 44%", "motion": "stretches Mg–O"}, {"frequency_cm-1": 401, "symmetry": "B3g", "relative_intensity": null, "raman_active": true, "kinetic_energy": "Mg 57%, O 43%", "motion": "stretches Mg–O"}, {"frequency_cm-1": 403, "symmetry": "B2g", "relative_intensity": null, "raman_active": true, "kinetic_energy": "O 71%, Mg 29%", "motion": "stretches Mg–O"}, {"frequency_cm-1": 407, "symmetry": "B3u (∥ a)", "relative_intensity": 7, "raman_active": false, "kinetic_energy": "O 73%, Mg 27%", "motion": "stretches Mg–O"}, {"frequency_cm-1": 407, "symmetry": "Ag", "relative_intensity": null, "raman_active": true, "kinetic_energy": "Mg 64%, O 36%"}, {"frequency_cm-1": 410, "symmetry": "B3u (∥ a)", "relative_intensity": 0, "raman_active": false, "kinetic_energy": "Mg 95%"}, {"frequency_cm-1": 412, "symmetry": "B1u (∥ c)", "relative_intensity": 0, "raman_active": false, "kinetic_energy": "O 60%, Mg 39%", "motion": "stretches Mg–O"}, {"frequency_cm-1": 412, "symmetry": "B2u (∥ b)", "relative_intensity": 1, "raman_active": false, "kinetic_energy": "Mg 76%, O 22%"}, {"frequency_cm-1": 412, "symmetry": "B1g", "relative_intensity": null, "raman_active": true, "kinetic_energy": "O 71%, Mg 29%", "motion": "stretches Mg–O"}, {"frequency_cm-1": 415, "symmetry": "B3g", "relative_intensity": null, "raman_active": true, "kinetic_energy": "O 66%, Mg 34%", "motion": "stretches Mg–O"}, {"frequency_cm-1": 421, "symmetry": "B2u (∥ b)", "relative_intensity": 4, "raman_active": false, "kinetic_energy": "O 67%, Mg 32%", "motion": "stretches Mg–O"}, {"frequency_cm-1": 423, "symmetry": "B3u (∥ a)", "relative_intensity": 2, "raman_active": false, "kinetic_energy": "O 75%, Mg 24%", "motion": "stretches Mg–O"}, {"frequency_cm-1": 431, "symmetry": "B2u (∥ b)", "relative_intensity": 0, "raman_active": false, "kinetic_energy": "O 78%, Mg 21%", "motion": "stretches Mg–O"}, {"frequency_cm-1": 434, "symmetry": "Ag", "relative_intensity": null, "raman_active": true, "kinetic_energy": "O 98%"}, {"frequency_cm-1": 435, "symmetry": "B3u (∥ a)", "relative_intensity": 2, "raman_active": false, "kinetic_energy": "O 83%, Mg 17%", "motion": "stretches Mg–O"}, {"frequency_cm-1": 435, "symmetry": "B1u (∥ c)", "relative_intensity": 0, "raman_active": false, "kinetic_energy": "O 94%", "motion": "stretches Mg–O"}, {"frequency_cm-1": 437, "symmetry": "B2g", "relative_intensity": null, "raman_active": true, "kinetic_energy": "O 88%", "motion": "stretches Mg–O"}, {"frequency_cm-1": 443, "symmetry": "B1g", "relative_intensity": null, "raman_active": true, "kinetic_energy": "O 88%", "motion": "stretches Mg–O"}, {"frequency_cm-1": 445, "symmetry": "B2u (∥ b)", "relative_intensity": 0, "raman_active": false, "kinetic_energy": "O 86%", "motion": "stretches Mg–O"}, {"frequency_cm-1": 451, "symmetry": "B1u (∥ c)", "relative_intensity": 3, "raman_active": false, "kinetic_energy": "O 80%, Mg 19%"}, {"frequency_cm-1": 452, "symmetry": "Au", "relative_intensity": null, "raman_active": false, "kinetic_energy": "O 91%", "motion": "stretches Mg–O"}, {"frequency_cm-1": 460, "symmetry": "B3u (∥ a)", "relative_intensity": 2, "raman_active": false, "kinetic_energy": "O 90%", "motion": "stretches Mg–O"}, {"frequency_cm-1": 464, "symmetry": "B3g", "relative_intensity": null, "raman_active": true, "kinetic_energy": "O 94%"}, {"frequency_cm-1": 466, "symmetry": "B2u (∥ b)", "relative_intensity": 2, "raman_active": false, "kinetic_energy": "O 88%", "motion": "stretches Mg–O"}, {"frequency_cm-1": 473, "symmetry": "Ag", "relative_intensity": null, "raman_active": true, "kinetic_energy": "O 96%"}, {"frequency_cm-1": 480, "symmetry": "B3u (∥ a)", "relative_intensity": 0, "raman_active": false, "kinetic_energy": "O 95%", "motion": "stretches Mg–O"}, {"frequency_cm-1": 488, "symmetry": "B1g", "relative_intensity": null, "raman_active": true, "kinetic_energy": "O 99%", "motion": "stretches Mg–O"}, {"frequency_cm-1": 490, "symmetry": "B2g", "relative_intensity": null, "raman_active": true, "kinetic_energy": "O 99%", "motion": "stretches Mg–O"}, {"frequency_cm-1": 494, "symmetry": "B3g", "relative_intensity": null, "raman_active": true, "kinetic_energy": "O 98%", "motion": "stretches Mg–O"}, {"frequency_cm-1": 500, "symmetry": "B1u (∥ c)", "relative_intensity": 0, "raman_active": false, "kinetic_energy": "O 86%"}, {"frequency_cm-1": 505, "symmetry": "B3u (∥ a)", "relative_intensity": 5, "raman_active": false, "kinetic_energy": "O 92%", "motion": "stretches Cr–O"}, {"frequency_cm-1": 508, "symmetry": "B2u (∥ b)", "relative_intensity": 5, "raman_active": false, "kinetic_energy": "O 93%"}, {"frequency_cm-1": 512, "symmetry": "B3u (∥ a)", "relative_intensity": 1, "raman_active": false, "kinetic_energy": "O 94%"}, {"frequency_cm-1": 535, "symmetry": "B1u (∥ c)", "relative_intensity": 9, "raman_active": false, "kinetic_energy": "O 79%, Mg 21%", "motion": "stretches Mg–O"}, {"frequency_cm-1": 543, "symmetry": "B2u (∥ b)", "relative_intensity": 0, "raman_active": false, "kinetic_energy": "O 97%"}, {"frequency_cm-1": 544, "symmetry": "B3u (∥ a)", "relative_intensity": 2, "raman_active": false, "kinetic_energy": "O 98%"}, {"frequency_cm-1": 556, "symmetry": "B2u (∥ b)", "relative_intensity": 3, "raman_active": false, "kinetic_energy": "O 82%"}, {"frequency_cm-1": 570, "symmetry": "B1u (∥ c)", "relative_intensity": 0, "raman_active": false, "kinetic_energy": "O 73%, Mg 25%"}, {"frequency_cm-1": 575, "symmetry": "B3g", "relative_intensity": null, "raman_active": true, "kinetic_energy": "O 71%, Mg 29%", "motion": "stretches Mg–O"}, {"frequency_cm-1": 592, "symmetry": "B1u (∥ c)", "relative_intensity": 3, "raman_active": false, "kinetic_energy": "O 72%, Mg 26%"}, {"frequency_cm-1": 604, "symmetry": "Ag", "relative_intensity": null, "raman_active": true, "kinetic_energy": "O 78%, Mg 22%"}, {"frequency_cm-1": 608, "symmetry": "B2u (∥ b)", "relative_intensity": 0, "raman_active": false, "kinetic_energy": "O 69%, Mg 30%"}, {"frequency_cm-1": 620, "symmetry": "Ag", "relative_intensity": null, "raman_active": true, "kinetic_energy": "O 73%, Mg 27%"}, {"frequency_cm-1": 634, "symmetry": "Ag", "relative_intensity": null, "raman_active": true, "kinetic_energy": "O 76%, Mg 24%"}]}, "ground_state": {"method": "r²SCAN+U", "program": "dft", "energy_above_hull_meV_per_atom": 47, "magnetic_order": "antiferromagnetic"}, "notes_on_the_results": {"notes": ["The second strongest line, at 398 cm⁻¹, is 95% as strong as the strongest, so a small error could make them change places.", "The Born charges, as means over directions and each element's atoms, are 2.01 for Mg, 2.30 for Mn, 2.02 for Cr and −2.03 for O. A line's dipole needn't follow from the mean Born charges, since their principal values run from −2.71 to −1.64 for O.", "The remaining notes are on the crystal's structure and ground state.", "The lowest calculated mixture of competing phases rests on the fitted energy of Mn, with which that metal's compounds are usually off by 0.1 eV for each of its atoms, and seldom by over 0.3. Alloys and other metal-rich compounds of Mn are left out in r²SCAN+U, and one of them might lower the mixture.", "In rougher runs, whose k-points may differ, another magnetic order lies only 0.2 meV per Mn or Cr atom below the one that is given, and has a gap in r²SCAN+U that is about 0.5 eV narrower."]}, "run_times": {"this_property": ["r²SCAN+U finite-difference Γ-point phonons with their ground state (64 atoms, 36 k-points, spin-polarised): 27 min on 16 vCPUs (AMD EPYC).", "r²SCAN+U single point with Berry-phase polarisation, 49 runs (64 atoms, 4×4×4 k-mesh, spin-polarised): 59 s to 7.6 min each on 16 vCPUs, summing to 2.3 h.", "HSE06 single point, with its SCF unconverged (64 atoms, 15 k-points, spin-polarised): 4.0 min on 16 vCPUs (AMD EPYC).", "HSE06 single point (64 atoms, 15 k-points, spin-polarised): 20 min on 16 vCPUs (AMD EPYC).", "HSE06 DFPT permittivity and Born charges with their ground state (64 atoms, 15 k-points, further k-points of its own for the field's response, spin-polarised): 29 min on 32 vCPUs (Intel Xeon).", "Together these used 66 vCPU-hours."]}}